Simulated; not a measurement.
{"formula": "BaPt2Al3", "space_group": "Cmcm", "property": "orbital make-up of the electronic states", "method": {"name": "r²SCAN, with Löwdin's projections of the states", "program": "our DFT code", "known_error": "In our tests on 61 crystals, our DFT code and VASP agreed within 0.05 eV on a centre and 1 point on a share nine times in ten, but another choice of orbitals often changes a share by 10 to 60% of itself, and typically moves a centre by 0.1 eV, or by 0.3 for an early metal's d and 0.7 for a metal's p."}, "notes": ["Our DFT code projects the states on free atoms' orbitals, made orthogonal by Löwdin's method, and our own script averages over energy, so counts and shares are approximate.", "A shell's centre is the mean energy of the middle 80% of its filled states, over all its element's atoms, and its marks are the means around their 10% and 90% points. Its count includes its share of the bonds, so a formally empty shell has one too.", "Energies are from the Fermi level, and states are counted down to −12 eV, or −17 for Ba 5p and Al 3p. A shell may have gaps between its marks, so its centre is a mean and needn't be a level. Weight in a distant band can pull a mark far out, and the centre too.", "Densities of states are of both spins, and are converged to about 5%, except beside narrow peaks and in dips. Those at the Fermi level are averaged over about 0.1 eV, so beside a steep edge they take in its tail.", "The rest of the states lies in shells that aren't named, such as most elements' outer s, or in no orbital, as between the atoms. Most metals' empty p shells aren't projected on, so their neighbours' counts and shares take in part of that weight.", "The empty d shell of Ba is projected on for the shares, and not for the counts.", "The d shell of Ba is wide enough to take in part of the neighbours' states, so its weight at the Fermi level can be too high.", "These states are calculated without spin–orbit coupling, which would split Ba 5p and Pt 5d."], "values": {"filled_shells": {"Ba 5p": {"electrons_per_atom": 5.9, "centre_eV": -13.7, "lower_mark_eV": -14.2, "upper_mark_eV": -12.6}, "Pt 5d": {"electrons_per_atom": 9.1, "centre_eV": -4.17, "lower_mark_eV": -6.1, "upper_mark_eV": -2.3}, "Al 3p": {"electrons_per_atom": 2.4, "centre_eV": -3.4, "lower_mark_eV": -7.8, "upper_mark_eV": -0.5}}, "states_at_the_fermi_level_per_eV_per_atom": 0.34, "mean_states_per_eV_per_atom_in_ranges_from_the_fermi_level": {"−1.5 to 0 eV": 0.43, "−0.3 to 0 eV": 0.41, "0 to 0.3 eV": 0.29, "0 to 1.5 eV": 0.31}, "shares_at_the_fermi_level_percent": {"Al 3p": 45, "Ba 5d": 23, "Pt 5d": 21, "the rest": 11}, "states_at_the_fermi_level_per_eV_per_atom_of_its_element": {"Ba 5d": 0.48, "Pt 5d": 0.21, "Al 3p": 0.31}}, "structure": {"cell": {"a": 10.9, "b": 8.025, "c": 5.502}, "sites": [["Ba", "4c", 0, 0.1451, 0.25], ["Pt", "8e", 0.3067, 0, 0], ["Al", "4c", 0, 0.5768, 0.25], ["Al", "8g", 0.2012, 0.7764, 0.25]], "relaxed_in": "r²SCAN", "starting_structure": "a calculated one from the Alexandria database"}, "ground_state": {"method": "r²SCAN", "program": "our DFT code", "energy_above_hull_meV_per_atom": 0, "magnetic_order": "none"}, "notes_on_the_results": {"notes": ["Within 1.5 eV of the Fermi level the density of states, per eV and atom and averaged over about 0.1 eV, is highest (0.51) at −1.35 eV. Within 1.5 eV of the Fermi level it is lowest (0.24) at +1.20 eV."]}, "run_times": {"this_property": ["Our DFT code, r²SCAN single point with density of states, 2 runs (12 atoms, 252 k-points, 1,200-point k-mesh for the density of states): 25 to 27 s each on 16 vCPUs (AMD EPYC).", "Of these, the runs added for the analysis of the shells (methods run: r²SCAN) used 6.7 vCPU-minutes.", "Of these, the runs added for the analysis of the Fermi level (methods run: r²SCAN) used 7.2 vCPU-minutes.", "A calculation may also rest on runs that weren't added for it."]}}